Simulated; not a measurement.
{"formula": "AgAuTe4", "space_group": "P2/c", "property": "relaxed structure and ground state", "method": {"name": "vdW-DF2", "program": "VASP 6.6.1", "in_general": "The crystal is relaxed with density functional theory in VASP, a plane-wave PAW code, using vdW-DF2, a nonlocal van der Waals functional, with spin. DFT starts from a learned potential's guess (PET-MAD or PET-OMat) where that lies near the starting structure, and from the starting structure too where the guess goes far. A few collinear magnetic orders are tried wherever a moment survives, and the relaxation keeps the starting symmetry unless such an order lowers it. All this is at 0 K, for perfectly ordered crystals, without zero-point energy, spin–orbit coupling or a Hubbard U. VASP gives the energies, forces and stresses, and our own optimiser moves the atoms and the cell, with the stress corrected for the finite cutoff."}, "structure": {"cell": {"a": 9.453, "b": 4.849, "c": 10.678, "beta": 124.05}, "sites": [["Ag", "2e", 0, 0.0189, 0.25], ["Au", "2b", 0.5, 0.5, 0], ["Te", "4g", 0.2074, 0.4565, 0.2044], ["Te", "4g", 0.305, 0.1123, 0.0428]], "relaxed_in": "vdW-DF2", "starting_structure": "a measured one from the Crystallography Open Database", "before_relaxation": {"space_group": "P2/c", "cell": {"a": 8.864, "b": 4.478, "c": 10.178, "beta": 124.44}, "sites": [["Ag", "2e", 0, 0.0182, 0.25], ["Au", "2b", 0.5, 0.5, 0], ["Te", "4g", 0.2014, 0.4722, 0.2011], ["Te", "4g", 0.3089, 0.0955, 0.0455]]}}, "values": {"volume_Å3_per_atom": 33.8, "density_g_per_cm3": 6.68, "formation_energy_eV_per_atom": -0.075, "band_gap_eV": 0.0, "magnetic_order": "none"}, "measured": ["Measured at an unlisted temperature: a = 8.864 Å, b = 4.478 Å, c = 10.178 Å and β = 124.44° (TMPM. Tschermaks Mineralogische und Petrographische Mitteilungen 33, 203, 1984; COD 1509207). The relaxed volume is 21.7% larger. In the measured cell, the relaxed fractional coordinates put every atom within 0.09 Å of its measured place."], "notes_on_the_results": {"notes": ["Relaxed AgAuTe₄: space group P2/c, 12 atoms in the primitive cell, 33.80 Å³ per atom, 6.68 g/cm³", "Neighbours: Ag has 6 Te (2 at 2.90, 2 at 3.11 and 2 at 3.55 Å) [AgTe₆ octahedron, uneven bonds, angles 72 to 108°]. Au has 4 Te (2 at 2.81 and 2 at 2.84 Å) [AuTe₄ square, angles 85 to 95°]. Te1 has 1 Au at 2.81 Å, 1 Te at 2.90 Å and 2 Ag at 3.11 and 3.55 Å. Te2 has 1 Au at 2.84 Å, 1 Te at 2.90 Å and 1 Ag at 2.90 Å.", "Formation energy: −0.075 eV per atom, from fcc Ag (space group Fm-3m), fcc Au (space group Fm-3m) and trigonal Te (space group P3_121).", "Magnetism: no moments. No lower state came from starting with parallel spins.", "Band gap (vdW-DF2): none, as the valence and conduction bands overlap, by at least 0.28 eV. The density of states at the Fermi level, averaged over about 0.1 eV, is 0.08 per eV per atom."]}, "run_times": {"this_calculation": ["VASP, vdW-DF2 single point, 4 runs (12 atoms): from 62 s (12 k-points, spin-polarised, light settings) to 4.0 min (120 k-points) on 16 vCPUs (AMD EPYC), summing to 9.1 min.", "The learned potential PET-OMat, finite-difference Hessian to precondition DFT's relaxation (12 atoms): 10 s on 4 vCPUs (AMD EPYC).", "VASP, vdW-DF2 relaxation (12 atoms, 60 k-points, 7 steps): 9.5 min on 16 vCPUs (AMD EPYC).", "VASP, vdW-DF2 single point with band energies (12 atoms, 120 k-points, bands at 153 k-points): 22 min on 16 vCPUs (Intel Xeon).", "Together these used 11 vCPU-hours."]}}